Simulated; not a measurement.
{"material": "P2₁3 RhSi(111) on P6/mmm SrAg₅(0001)", "family": "joints between two conductors", "design": {"substrate": "SrAg5", "film": "RhSi", "fit": 1}, "method": "One abrupt interface between two stoichiometric slabs in vacuum, at 0 K, with the film strained to the substrate. Indices are on the axes of each space group's standard setting. Each crystal was relaxed beforehand in r²SCAN+rVV10 in VASP. The learned potential PET-MAD ranked its faces and endings, and with D3 chose the arrangement, and but for magnetic metals and some other magnets set the film's thinning and inner displacements and each slab's far face, which DFT holds as they are. r²SCAN+rVV10 in our DFT code (PAW, 480 eV, dipole correction) relaxed up to 6 Å on each side of the interface, and the same atoms of each slab alone, for up to three pairs of endings. The values are those of the pair with the highest work of separation less the cost of its two cuts, which is the potential's less what the bare slabs gain in DFT.", "check_against_measurements": {"summary": "The works were compared with published values for 30 pairs. The 6 pairs of solid elements, whose values rest on estimated surface energies, were 0.27 J/m² off (root mean square), but the 24 of a metal on a carbide, nitride or boride, mostly measured as liquid drops and then raised by 28% (the median by which the solid metals' calculated surface energies exceed their liquids' measured surface tensions), were 1.3 J/m² too high on average, and their differences hardly beat predicting none (1.15 against 1.26 J/m²). The work functions of 41 faces, nearly all of elements, were 0.31 eV off, and 0.11 eV too low on average. Works between other compounds, and the distance, are unchecked. About a fifth of the library was added after this comparison: most of its magnets, ordered alloys and semimetals, every crystal of over 24 atoms, and those with Pr, Nd or a noble gas.", "properties": {"work of separation": {"bar": "missed, with an error in a change of 1.18 J/m², against a bar of 0.45 and 1.44 for predicting no change", "least_change_taken_as_resolved": "1.45 J/m²"}, "contact potential": {"bar": "missed, with an error in a change of 0.41 eV, against a bar of 0.30 and 0.82 for predicting no change", "least_change_taken_as_resolved": "0.45 eV"}}}, "warnings": ["Nothing tests how far the two crystals would react in time, or whether this interface could be grown. Other faces, endings or oxygen contents can give very different values."], "substrate": {"formula": "SrAg5", "space_group": "P6/mmm", "lattice_lengths_A": [5.697, 5.697, 4.548], "face": "(0001)", "cells_in_the_ending": 1, "outer_planes_before_relaxing": "SrAg₂, Ag₃ at 2.3 Å", "on_the_relaxed_bare_face": "each element's outermost atom lies at a depth of 0.0 Å for Ag and 0.2 Å for Sr", "bare_work_function_eV": 3.68}, "film": {"formula": "RhSi", "space_group": "P2_13", "lattice_lengths_A": [4.678, 4.678, 4.678], "face": "(111)", "cells_in_the_ending": 1, "outer_planes_before_relaxing": "Si, Rh₃ at 0.9 Å, Si₃ at 1.7 Å, RhSi at 2.6 Å", "on_the_relaxed_bare_face": "each element's outermost atom lies at a depth of 0.0 Å for Si and 0.8 Å for Rh", "note": "The lattice lengths are the unstrained crystal's, and the bare levels the strained film's.", "bare_work_function_eV": 5.02}, "fit": "3 cells of RhSi(111) on 4 of SrAg₅(0001), with [11-2] along [11-20], in 112.4 Å² and 192 atoms; the film is strained by −0.6% and −0.6% in the plane and +0.7% along its normal", "values": {"work_of_separation_J_per_m2": 2.44, "shortest_distance_across_A": 2.52, "contact_potential_eV": 1.34}, "standard_errors": {"work_of_separation_J_per_m2": 0.02, "contact_potential_eV": 0.23, "shortest_distance_across_A": 0.08}, "definitions": {"work_of_separation_J_per_m2": "The energy to part the interface into two relaxed slabs, with the film still strained.", "shortest_distance_across_A": "The shortest distance between an atom of the substrate and one of the film.", "contact_potential_eV": "The film's work function less the substrate's, on the bare faces that join.", "standard_errors": "Rough allowances for tied endings, a field in a slab, charge in r²SCAN's bands or a semimetal's gap on the k-mesh. They aren't statistical, and leave out the method's own error."}, "search": ["the learned potential PET-MAD, with D3's dispersion, relaxed 48 placings of 6 pairs of endings, and has a work of separation of 2.67 J/m² for this one", "SrAg₅ ends, before relaxing and in one cell of its face, in SrAg₂, Ag₃ at 2.3 Å", "RhSi ends, before relaxing and in one cell of its face, in Si, Rh₃ at 0.9 Å, Si₃ at 1.7 Å, RhSi at 2.6 Å", "RhSi is chiral, and the search may have laid it in either hand"], "other_endings": ["in the same DFT with RhSi ending in RhSi, Rh₃ at 1.0 Å, Si₃ at 1.9 Å, RhSi at 2.8 Å, which ranks 0.07 J/m² behind: contact potential +0.88 eV and work of separation 2.48 J/m², with a bare work function of 4.56 eV for RhSi and Si–Ag nearest across (its joined cell's furthest atom, of Sr, moved 0.49 Å)", "in the same DFT with RhSi ending in Rh₃, Si₃ at 0.8 Å, RhSi at 1.7 Å, Rh₃ at 2.7 Å, which ranks 0.12 J/m² behind: contact potential +1.31 eV and work of separation 2.40 J/m², with a bare work function of 4.98 eV for RhSi and Si–Ag nearest across (its joined cell's furthest atom, of Sr, moved 0.65 Å)", "another pair of endings ties with the first, in this ranking or in the potential's alone, so its values could have come first"], "bonding": "shortest distance across 2.52 Å (Si–Ag, the film's atom first); contacts within 1.17 times their covalent radii and 0.7 Å of both atoms' shortest: Si–Ag 5.3 per nm² at 2.52–2.54 Å, Rh–Ag 10.7 per nm² at 2.80–2.89 Å, Si–Sr 5.3 per nm² at 2.97–3.53 Å, Rh–Sr 5.3 per nm² at 3.21–3.27 Å", "structure": {"cell_A": [[11.394, 0.0, 0.0], [-5.697, 9.867, 0.0], [0.0, 0.0, 40.32]], "symbols": "Ag Ag Ag Sr Ag Ag Ag Ag Ag Sr Ag Ag Ag Ag Ag Sr Ag Ag Ag Ag Ag Sr Ag Ag Ag Ag Ag Sr Ag Ag Ag Ag Ag Sr Ag Ag Ag Ag Ag Sr Ag Ag Ag Ag Ag Sr Ag Ag Ag Ag Ag Sr Ag Ag Ag Ag Ag Sr Ag Ag Ag Ag Ag Sr Ag Ag Ag Ag Ag Sr Ag Ag Rh Si Si Si Rh Rh Rh Si Rh Si Si Si Rh Rh Rh Si Rh Si Si Si Rh Rh Rh Si Rh Si Si Si Rh Rh Rh Si Rh Si Si Si Rh Rh Rh Si Rh Si Si Si Rh Rh Rh Si Rh Si Si Si Rh Rh Rh Si Rh Si Si Si Rh Rh Rh Si Rh Si Si Si Rh Rh Rh Si Rh Si Si Si Rh Rh Rh Si Rh Si Si Si Rh Rh Rh Si Rh Si Si Si Rh Rh Rh Si Rh Si Si Si Rh Rh Rh Si Rh Si Si Si Rh Rh Rh Si Rh Si Si Si Rh Rh Rh Si", "substrate_atoms": 72, "positions_from_the_learned_potential_A": [[9.96, 2.47, 7.23], [-0.01, 4.94, 7.23], [1.42, 2.47, 7.23], [0.0, 0.0, 9.36], [0.0, 3.29, 9.49], [2.85, 1.65, 9.48], [-1.42, 2.47, 11.74], [-0.0, 4.93, 11.74], [1.42, 2.47, 11.74], [-5.68, 9.86, 13.89], [-0.0, 3.28, 14.04], [2.85, 1.65, 14.03], [9.94, 2.48, 16.32], [0.02, 4.94, 16.3], [1.43, 2.45, 16.32], [11.29, 0.14, 18.14], [0.01, 3.31, 18.66], [3.05, 1.67, 18.69], [7.12, 7.4, 7.23], [2.84, 0.0, 7.23], [-1.43, 7.4, 7.23], [-2.84, 4.94, 9.36], [-2.84, 8.23, 9.49], [0.0, 6.58, 9.48], [-4.27, 7.4, 11.74], [2.85, 0.0, 11.74], [-1.42, 7.4, 11.74], [8.54, 4.92, 13.89], [-2.83, 8.22, 14.03], [-0.02, 6.59, 14.03], [7.11, 7.41, 16.3], [-2.86, 9.87, 16.32], [-1.43, 7.41, 16.31], [-2.69, 4.96, 18.15], [-2.92, 8.11, 18.66], [-0.09, 6.7, 18.65], [4.27, 2.47, 7.23], [5.69, 4.94, 7.23], [7.12, 2.47, 7.23], [5.7, 0.0, 9.36], [5.7, 3.29, 9.49], [8.55, 1.65, 9.48], [4.27, 2.47, 11.74], [5.7, 4.93, 11.74], [7.12, 2.47, 11.74], [5.71, 0.02, 13.9], [5.68, 3.3, 14.03], [8.56, 1.63, 14.03], [4.29, 2.46, 16.3], [5.71, 4.94, 16.3], [7.12, 2.47, 16.31], [-0.02, 9.84, 18.22], [5.64, 3.38, 18.64], [8.43, 1.44, 18.72], [1.42, 7.4, 7.23], [8.54, 0.0, 7.23], [4.27, 7.4, 7.23], [2.85, 4.94, 9.36], [2.85, 8.23, 9.49], [5.7, 6.58, 9.48], [1.42, 7.4, 11.74], [8.55, 0.0, 11.74], [4.27, 7.4, 11.74], [2.84, 4.95, 13.87], [2.85, 8.24, 14.03], [5.7, 6.58, 14.03], [1.43, 7.39, 16.3], [2.82, 9.86, 16.31], [4.28, 7.4, 16.3], [2.8, 4.79, 18.15], [2.98, 8.23, 18.66], [5.69, 6.59, 18.65], [-0.01, 3.31, 33.09], [-4.05, 8.12, 32.48], [3.55, 0.69, 32.48], [0.49, 1.12, 32.48], [9.56, 1.69, 31.69], [2.31, 2.54, 31.68], [-0.49, 5.71, 31.69], [-0.01, 3.31, 30.79], [1.89, 0.02, 30.49], [3.55, 1.67, 29.84], [11.03, 0.62, 29.84], [-3.2, 7.62, 29.84], [0.16, 4.93, 28.97], [-1.5, 2.64, 28.97], [1.32, 2.35, 28.97], [1.89, 0.02, 28.09], [3.79, 3.3, 27.92], [-0.25, 1.66, 27.11], [1.53, 3.91, 27.11], [-1.3, 4.34, 27.11], [2.09, 1.66, 26.27], [-5.33, 9.23, 26.27], [-2.48, 8.89, 26.27], [3.79, 3.31, 25.4], [-0.0, 3.31, 25.23], [-4.05, 8.22, 24.41], [3.46, 0.63, 24.41], [0.58, 1.06, 24.41], [9.71, 1.66, 23.58], [2.26, 2.67, 23.58], [-0.59, 5.59, 23.59], [-0.0, 3.31, 22.66], [1.9, 0.01, 22.62], [3.53, 1.65, 21.65], [-0.32, 0.63, 21.61], [-3.21, 7.61, 21.64], [0.14, 5.01, 20.91], [9.84, 2.59, 20.91], [1.4, 2.33, 20.91], [1.98, 0.01, 20.25], [5.69, 6.6, 33.09], [7.34, 1.54, 32.48], [-2.15, 3.98, 32.48], [6.19, 4.41, 32.48], [3.86, 4.98, 31.69], [8.01, 5.83, 31.68], [5.2, 9.0, 31.69], [5.69, 6.6, 30.79], [7.59, 3.31, 30.49], [-2.15, 4.96, 29.84], [5.33, 3.91, 29.84], [8.2, 1.05, 29.84], [5.86, 8.22, 28.97], [4.2, 5.93, 28.97], [7.02, 5.64, 28.97], [7.59, 3.3, 28.09], [-1.9, 6.59, 27.92], [5.45, 4.95, 27.11], [7.23, 7.2, 27.11], [4.39, 7.62, 27.11], [7.79, 4.95, 26.27], [6.07, 2.66, 26.27], [8.91, 2.31, 26.27], [-1.9, 6.59, 25.4], [5.69, 6.6, 25.23], [7.35, 1.65, 24.41], [-2.24, 3.92, 24.41], [6.28, 4.35, 24.41], [4.01, 4.95, 23.57], [-3.43, 5.96, 23.57], [5.11, 8.88, 23.57], [5.69, 6.6, 22.68], [7.59, 3.31, 22.62], [-2.16, 4.93, 21.62], [5.33, 3.93, 21.63], [8.19, 1.08, 21.66], [5.88, 8.3, 20.9], [4.13, 5.91, 20.9], [7.07, 5.59, 20.9], [7.55, 3.25, 20.25], [5.69, 0.02, 33.09], [1.65, 4.83, 32.48], [3.55, 7.27, 32.48], [0.49, 7.7, 32.48], [-1.83, 8.27, 31.69], [2.31, 9.12, 31.68], [5.2, 2.42, 31.69], [5.69, 0.02, 30.79], [1.89, 6.6, 30.49], [3.55, 8.25, 29.84], [-0.37, 7.2, 29.84], [2.5, 4.34, 29.84], [5.86, 1.65, 28.97], [-1.5, 9.22, 28.97], [1.32, 8.93, 28.97], [1.89, 6.59, 28.09], [9.49, 0.02, 27.92], [-0.25, 8.24, 27.11], [7.23, 0.62, 27.11], [4.39, 1.05, 27.11], [2.09, 8.24, 26.27], [0.37, 5.95, 26.27], [3.22, 5.6, 26.27], [9.5, 0.02, 25.4], [5.69, 0.02, 25.23], [1.65, 4.93, 24.41], [3.46, 7.21, 24.41], [0.58, 7.64, 24.41], [-1.7, 8.22, 23.61], [2.28, 9.25, 23.61], [5.1, 2.31, 23.61], [5.7, 0.02, 22.7], [1.9, 6.6, 22.61], [3.57, 8.25, 21.64], [-0.33, 7.2, 21.65], [2.47, 4.37, 21.62], [5.79, 1.71, 20.95], [-1.51, 9.13, 20.95], [1.41, 8.96, 20.95], [1.86, 6.67, 20.25]], "relaxed_positions_A": [[9.96, 2.47, 7.23], [-0.01, 4.94, 7.23], [1.42, 2.47, 7.23], [0.0, 0.0, 9.36], [0.0, 3.29, 9.49], [2.85, 1.65, 9.48], [-1.42, 2.47, 11.74], [0.0, 4.93, 11.74], [1.42, 2.47, 11.74], [-5.68, 9.86, 13.91], [0.02, 3.27, 14.04], [2.83, 1.67, 14.03], [9.95, 2.48, 16.31], [0.02, 4.94, 16.3], [1.42, 2.45, 16.32], [11.27, 0.12, 18.15], [0.01, 3.3, 18.66], [3.02, 1.67, 18.65], [7.12, 7.4, 7.23], [2.84, 0.0, 7.23], [-1.43, 7.4, 7.23], [-2.84, 4.94, 9.36], [-2.84, 8.23, 9.49], [0.0, 6.58, 9.48], [-4.27, 7.4, 11.74], [2.85, 0.0, 11.74], [-1.42, 7.4, 11.74], [8.53, 4.92, 13.9], [-2.82, 8.2, 14.02], [-0.03, 6.58, 14.03], [7.11, 7.4, 16.28], [-2.86, 9.86, 16.29], [-1.43, 7.41, 16.29], [-2.7, 4.97, 18.13], [-2.89, 8.11, 18.63], [-0.1, 6.68, 18.63], [4.27, 2.47, 7.23], [5.69, 4.94, 7.23], [7.12, 2.47, 7.23], [5.7, 0.0, 9.36], [5.7, 3.29, 9.49], [8.55, 1.65, 9.48], [4.27, 2.47, 11.74], [5.7, 4.93, 11.74], [7.12, 2.47, 11.74], [5.7, -0.0, 13.89], [5.7, 3.27, 14.02], [8.55, 1.64, 14.03], [4.29, 2.46, 16.28], [5.71, 4.94, 16.28], [7.13, 2.47, 16.28], [-0.0, 9.85, 18.21], [5.64, 3.35, 18.61], [8.46, 1.48, 18.66], [1.42, 7.4, 7.23], [8.54, 0.0, 7.23], [4.27, 7.4, 7.23], [2.85, 4.94, 9.36], [2.85, 8.23, 9.49], [5.7, 6.58, 9.48], [1.42, 7.4, 11.74], [8.55, 0.0, 11.74], [4.27, 7.4, 11.74], [2.85, 4.94, 13.91], [2.87, 8.23, 14.02], [5.68, 6.59, 14.01], [1.44, 7.39, 16.28], [2.83, 9.86, 16.29], [4.28, 7.39, 16.29], [2.83, 4.78, 18.16], [2.98, 8.23, 18.63], [5.69, 6.59, 18.63], [-0.0, 3.31, 33.13], [-4.05, 8.12, 32.52], [3.55, 0.69, 32.52], [0.49, 1.12, 32.52], [9.56, 1.69, 31.73], [2.32, 2.54, 31.72], [-0.49, 5.71, 31.73], [-0.01, 3.32, 30.83], [1.9, 0.02, 30.53], [3.55, 1.68, 29.88], [11.03, 0.63, 29.88], [-3.2, 7.63, 29.88], [0.16, 4.94, 29.01], [-1.5, 2.64, 29.01], [1.32, 2.35, 29.01], [1.89, 0.02, 28.13], [3.79, 3.31, 27.96], [-0.25, 1.67, 27.15], [1.53, 3.92, 27.15], [-1.3, 4.34, 27.15], [2.1, 1.66, 26.31], [-5.32, 9.24, 26.31], [-2.48, 8.89, 26.31], [3.79, 3.32, 25.43], [-0.0, 3.31, 25.25], [-4.05, 8.22, 24.44], [3.46, 0.64, 24.45], [0.58, 1.07, 24.44], [9.72, 1.66, 23.6], [2.26, 2.69, 23.6], [-0.59, 5.58, 23.6], [-0.01, 3.31, 22.68], [1.9, 0.02, 22.66], [3.52, 1.62, 21.67], [-0.28, 0.63, 21.62], [-3.23, 7.64, 21.66], [0.11, 5.0, 20.92], [9.87, 2.56, 20.91], [1.41, 2.37, 20.92], [1.98, 0.01, 20.25], [5.69, 6.6, 33.13], [7.34, 1.54, 32.52], [-2.15, 3.98, 32.52], [6.19, 4.41, 32.52], [3.86, 4.98, 31.73], [8.01, 5.83, 31.72], [5.2, 9.0, 31.73], [5.69, 6.6, 30.83], [7.59, 3.31, 30.53], [-2.15, 4.97, 29.88], [5.33, 3.92, 29.88], [8.2, 1.05, 29.88], [5.86, 8.23, 29.01], [4.2, 5.93, 29.01], [7.02, 5.64, 29.01], [7.59, 3.31, 28.13], [-1.9, 6.6, 27.96], [5.45, 4.96, 27.15], [7.23, 7.21, 27.15], [4.39, 7.63, 27.15], [7.79, 4.95, 26.31], [6.07, 2.66, 26.31], [8.92, 2.31, 26.31], [-1.91, 6.59, 25.43], [5.69, 6.6, 25.25], [7.35, 1.64, 24.45], [-2.24, 3.93, 24.44], [6.27, 4.36, 24.44], [4.02, 4.95, 23.59], [-3.43, 5.97, 23.58], [5.1, 8.88, 23.59], [5.7, 6.6, 22.71], [7.59, 3.31, 22.66], [-2.19, 4.89, 21.62], [5.36, 3.93, 21.66], [8.17, 1.11, 21.66], [5.84, 8.27, 20.9], [4.17, 5.9, 20.9], [7.06, 5.63, 20.88], [7.55, 3.24, 20.25], [5.69, 0.02, 33.13], [1.65, 4.83, 32.52], [3.55, 7.27, 32.52], [0.49, 7.7, 32.52], [-1.83, 8.27, 31.73], [2.32, 9.12, 31.72], [5.2, 2.42, 31.73], [5.69, 0.03, 30.83], [1.9, 6.6, 30.53], [3.55, 8.26, 29.88], [-0.37, 7.21, 29.88], [2.5, 4.34, 29.88], [5.86, 1.65, 29.01], [-1.5, 9.22, 29.01], [1.32, 8.93, 29.01], [1.89, 6.6, 28.13], [9.49, 0.02, 27.96], [-0.25, 8.25, 27.15], [7.23, 0.63, 27.15], [4.39, 1.05, 27.15], [2.1, 8.24, 26.31], [0.37, 5.95, 26.31], [3.22, 5.6, 26.31], [9.5, 0.02, 25.43], [5.69, 0.02, 25.25], [1.65, 4.93, 24.44], [3.46, 7.22, 24.44], [0.57, 7.64, 24.45], [-1.69, 8.23, 23.63], [2.27, 9.26, 23.63], [5.1, 2.3, 23.63], [5.69, 0.02, 22.71], [1.9, 6.6, 22.66], [3.55, 8.22, 21.67], [-0.3, 7.21, 21.67], [2.46, 4.41, 21.62], [5.76, 1.7, 20.95], [-1.49, 9.11, 20.95], [1.42, 8.99, 20.95], [1.85, 6.67, 20.25]], "largest_force_eV_per_A": 0.017}, "run_times": ["structure search with the learned potential PET-MAD and D3 (192 atoms): 556 s on 16 vCPUs (AMD EPYC).", "r²SCAN+rVV10 relaxation of a slab in our DFT code, 7 runs (72 to 192 atoms): 73 to 829 s each on 16 vCPUs (AMD EPYC, Intel Xeon).", "r²SCAN+rVV10 single point of a slab in our DFT code, 3 runs (192 atoms): 262 to 428 s each on 60 vCPUs (AMD EPYC, Intel Xeon).", "r²SCAN+rVV10 single point of a slab in our DFT code, 4 runs (72 to 120 atoms): 157 to 284 s each on 16 vCPUs (AMD EPYC, Intel Xeon)."]}